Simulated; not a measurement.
{"formula": "YCo2NiGa4", "space_group": "R-3m", "property": "altermagnetism and spin splitting", "method": {"name": "r²SCAN", "program": "dft", "known_error": "Its classing of a given order agreed with a second analysis for all 137 antiferromagnets in our tests, so it is as sure as the calculated order and structure."}, "notes": ["The remaining notes are on the crystal's structure and ground state.", "r²SCAN puts the magnetic metals Cr, Fe and Co too low in energy beside many of their compounds, so one that has been made can seem unstable, most of all where that element is among its competing phases.", "r²SCAN can give a metal moments that are too large, or that the real one lacks, and can choose the wrong order."], "caution": "The crystal's structure or ground state is in some doubt; see the notes after the results.", "values": {"is_altermagnet": false, "largest_spin_moment_within_a_sphere_μB": 1.26}, "structure": {"cell": {"a": 4.044, "c": 25.611}, "sites": [["Y", "3a", 0, 0, 0], ["Co", "6c", 0, 0, 0.2309], ["Ni", "3b", 0, 0, 0.5], ["Ga", "6c", 0, 0, 0.1318], ["Ga", "6c", 0, 0, 0.4043]], "relaxed_in": "r²SCAN", "starting_structure": "a calculated one from the Alexandria database"}, "ground_state": {"method": "r²SCAN", "program": "dft", "energy_above_hull_meV_per_atom": 84, "magnetic_order": "antiferromagnetic"}, "notes_on_the_results": {"notes": ["In the calculated order, spins are opposed in 2/3 of the Co–Co pairs at 4.04 Å and in none at 5.71 Å. The real crystal's pattern can be another.", "It isn't an altermagnet, since a translation takes one spin's atoms to the other's, which makes the two spins' bands the same at every k-point. None of the orders that were searched is one.", "The remaining notes are on the crystal's structure and ground state.", "In its magnetic order, a distortion strains the crystal by up to 0.6%, which is averaged out in the structure that is given."]}}